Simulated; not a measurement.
{"series": "a proton's hop in amorphous Al₂O₃, towards the channel's middle, in a stack of amorphous Al₂O₃ on amorphous InGa₃Zn₂O₈, by its depth at interface 1, amorphous InGa₃Zn₂O₈ under amorphous Al₂O₃", "what_changes": "its depth, and with it the local bonds and strain, which differ from site to site", "about": "These values are gathered from the members' own records, and the series may have further members that aren't given here. A pair of members is compared in the methods that have both. The methods disagree on it if two put it in opposite orders, each by more than any stated margin, and it's otherwise too close to tell if one is within that margin. Signs are counted likewise. A percentage is null where the mean size is within the margin. Agreement between methods doesn't show that they're right.", "quantities": [{"quantity": "the barrier from the start, in eV", "methods_and_checks": ["Plane-wave PAW DFT, with waves that fade out about a cutoff of 510 eV and end at 561, the one k-point (¼, ¼, ¼) and 0.01 eV of Gaussian smearing. A learned potential proposed each route, and r²SCAN and HSE06 each relaxed its ends and its elastic band, unless a member's note says otherwise. The other hybrids are single points on HSE06's path, and the other functionals on r²SCAN's. Each member has its own lowest route, so the partner atoms can differ, as well as what the series changes. A route has a start and an end. Each is this route's own local minimum, with the reactants or the products side by side, and their lowest form can lie well under it. Against 10 measured activation energies of H₂'s reaction with dangling bonds and of the H's loss, with zero-point terms, HSE06 was 0.35 eV off on average (16% of their size). That missed our marks, but beat predicting no change between like cases. The others' mean misses were: HISS 0.36 eV (17%), r²SCAN 0.39 eV (18%). At the Si and Ge of a channel, its barriers counted from H₂ in the gas were on average 0.33 eV too low (21%), and its energies to free an H atom 0.48 eV too high (18%). Some of the measured barriers count from H₂ dissolved in the oxide, which could move that first error by 0.1 eV (6%) either way. Those are all in Si, SiGe, SiC or SiO₂, and no other material's, passivant's or step's energy was checked."], "members": [{"member": "at a depth of 0.7 Å (O134, which was bonded to three Al)", "note": "In r²SCAN another route's start, with the reactants placed otherwise, lies 0.32 eV under this one's, so the barrier from there is that much higher.", "HSE06": 0.39, "HISS": 0.48, "r²SCAN": 0.34}, {"member": "at a depth of 1.2 Å (O101, which was bonded to two Al and one Ga)", "note": "In r²SCAN another route's start, with the reactants placed otherwise, lies 0.13 eV under this one's, so the barrier from there is that much higher. In r²SCAN another route's end, with the products placed otherwise, lies 0.97 eV under this one's, so the barrier from there is that much higher.", "HSE06": 0.36, "HISS": 0.42, "r²SCAN": 0.35}, {"member": "at a depth of 1.9 Å (O229, which was bonded to two Al and one Ga)", "note": "In HSE06 and r²SCAN an atom over 5 Å away moves by over 0.4 Å between the ends, so the energies may include a change in the stack itself. The two paths differ in whether Al150–O236 changes, so some of the functionals' spread may come from that.", "HSE06": 1.02, "HISS": 1.08, "r²SCAN": 0.99}, {"member": "at a depth of 3.0 Å (O205, which was bonded to three Al)", "note": "The two paths differ in whether Al150–O236 and Al176–O228 change, so some of the functionals' spread may come from that.", "HSE06": 0.66, "HISS": 0.77, "r²SCAN": 0.61}, {"member": "at a depth of 5.2 Å (O79, which was bonded to four Al)", "note": "In r²SCAN another route's start, with the reactants placed otherwise, lies 0.41 eV under this one's, so the barrier from there is that much higher.", "HSE06": 0.52, "HISS": 0.62, "r²SCAN": 0.48}], "agreement": {"margin": 0.05, "all methods": {"on_each_member's_sign": {"agree": 5, "disagree": 0}, "on_each_pair's_order": {"agree": 9, "disagree": 0, "too_close_to_tell": 1}}, "HISS against HSE06": {"on_each_member's_sign": {"agree": 5, "disagree": 0}, "on_each_pair's_order": {"agree": 9, "disagree": 0, "too_close_to_tell": 1}, "mean_difference": 0.084, "mean_absolute_difference_as_percent_of_the_mean_size": 14.2, "mean_absolute_difference_in_changes_between_members_as_percent_of_their_mean_size": 8.8}, "r²SCAN against HSE06": {"on_each_member's_sign": {"agree": 5, "disagree": 0}, "on_each_pair's_order": {"agree": 9, "disagree": 0, "too_close_to_tell": 1}, "mean_difference": -0.036, "mean_absolute_difference_as_percent_of_the_mean_size": 6.1, "mean_absolute_difference_in_changes_between_members_as_percent_of_their_mean_size": 6.3}}}, {"quantity": "the reverse barrier, in eV", "methods_and_checks": ["Plane-wave PAW DFT, with waves that fade out about a cutoff of 510 eV and end at 561, the one k-point (¼, ¼, ¼) and 0.01 eV of Gaussian smearing. A learned potential proposed each route, and r²SCAN and HSE06 each relaxed its ends and its elastic band, unless a member's note says otherwise. The other hybrids are single points on HSE06's path, and the other functionals on r²SCAN's. Each member has its own lowest route, so the partner atoms can differ, as well as what the series changes. A route has a start and an end. Each is this route's own local minimum, with the reactants or the products side by side, and their lowest form can lie well under it. Against 10 measured activation energies of H₂'s reaction with dangling bonds and of the H's loss, with zero-point terms, HSE06 was 0.35 eV off on average (16% of their size). That missed our marks, but beat predicting no change between like cases. The others' mean misses were: HISS 0.36 eV (17%), r²SCAN 0.39 eV (18%). At the Si and Ge of a channel, its barriers counted from H₂ in the gas were on average 0.33 eV too low (21%), and its energies to free an H atom 0.48 eV too high (18%). Some of the measured barriers count from H₂ dissolved in the oxide, which could move that first error by 0.1 eV (6%) either way. Those are all in Si, SiGe, SiC or SiO₂, and no other material's, passivant's or step's energy was checked."], "members": [{"member": "at a depth of 0.7 Å (O134, which was bonded to three Al)", "note": "In r²SCAN another route's start, with the reactants placed otherwise, lies 0.32 eV under this one's, so the barrier from there is that much higher.", "HSE06": 1.61, "HISS": 1.72, "r²SCAN": 1.49}, {"member": "at a depth of 1.2 Å (O101, which was bonded to two Al and one Ga)", "note": "In r²SCAN another route's start, with the reactants placed otherwise, lies 0.13 eV under this one's, so the barrier from there is that much higher. In r²SCAN another route's end, with the products placed otherwise, lies 0.97 eV under this one's, so the barrier from there is that much higher.", "HSE06": 0.95, "HISS": 0.97, "r²SCAN": 0.94}, {"member": "at a depth of 1.9 Å (O229, which was bonded to two Al and one Ga)", "note": "In HSE06 and r²SCAN an atom over 5 Å away moves by over 0.4 Å between the ends, so the energies may include a change in the stack itself. The two paths differ in whether Al150–O236 changes, so some of the functionals' spread may come from that.", "HSE06": 0.65, "HISS": 0.67, "r²SCAN": 0.7}, {"member": "at a depth of 3.0 Å (O205, which was bonded to three Al)", "note": "The two paths differ in whether Al150–O236 and Al176–O228 change, so some of the functionals' spread may come from that.", "HSE06": 0.33, "HISS": 0.44, "r²SCAN": 0.33}, {"member": "at a depth of 5.2 Å (O79, which was bonded to four Al)", "note": "In r²SCAN another route's start, with the reactants placed otherwise, lies 0.41 eV under this one's, so the barrier from there is that much higher.", "HSE06": 1.07, "HISS": 1.13, "r²SCAN": 1.08}], "agreement": {"margin": 0.05, "all methods": {"on_each_member's_sign": {"agree": 5, "disagree": 0}, "on_each_pair's_order": {"agree": 10, "disagree": 0}}, "HISS against HSE06": {"on_each_member's_sign": {"agree": 5, "disagree": 0}, "on_each_pair's_order": {"agree": 10, "disagree": 0}, "mean_difference": 0.064, "mean_absolute_difference_as_percent_of_the_mean_size": 6.9, "mean_absolute_difference_in_changes_between_members_as_percent_of_their_mean_size": 9.1}, "r²SCAN against HSE06": {"on_each_member's_sign": {"agree": 5, "disagree": 0}, "on_each_pair's_order": {"agree": 10, "disagree": 0}, "mean_difference": -0.014, "mean_absolute_difference_as_percent_of_the_mean_size": 4.1, "mean_absolute_difference_in_changes_between_members_as_percent_of_their_mean_size": 12.1}}}, {"quantity": "the reaction energy, in eV", "methods_and_checks": ["Plane-wave PAW DFT, with waves that fade out about a cutoff of 510 eV and end at 561, the one k-point (¼, ¼, ¼) and 0.01 eV of Gaussian smearing. A learned potential proposed each route, and r²SCAN and HSE06 each relaxed its ends and its elastic band, unless a member's note says otherwise. The other hybrids are single points on HSE06's path, and the other functionals on r²SCAN's. Each member has its own lowest route, so the partner atoms can differ, as well as what the series changes. A route has a start and an end. Each is this route's own local minimum, with the reactants or the products side by side, and their lowest form can lie well under it. Against 10 measured activation energies of H₂'s reaction with dangling bonds and of the H's loss, with zero-point terms, HSE06 was 0.35 eV off on average (16% of their size). That missed our marks, but beat predicting no change between like cases. The others' mean misses were: HISS 0.36 eV (17%), r²SCAN 0.39 eV (18%). At the Si and Ge of a channel, its barriers counted from H₂ in the gas were on average 0.33 eV too low (21%), and its energies to free an H atom 0.48 eV too high (18%). Some of the measured barriers count from H₂ dissolved in the oxide, which could move that first error by 0.1 eV (6%) either way. Those are all in Si, SiGe, SiC or SiO₂, and no other material's, passivant's or step's energy was checked."], "members": [{"member": "at a depth of 0.7 Å (O134, which was bonded to three Al)", "note": "In r²SCAN another route's start, with the reactants placed otherwise, lies 0.32 eV under this one's, so the barrier from there is that much higher.", "HSE06": -1.23, "HISS": -1.24, "r²SCAN": -1.15}, {"member": "at a depth of 1.2 Å (O101, which was bonded to two Al and one Ga)", "note": "In r²SCAN another route's start, with the reactants placed otherwise, lies 0.13 eV under this one's, so the barrier from there is that much higher. In r²SCAN another route's end, with the products placed otherwise, lies 0.97 eV under this one's, so the barrier from there is that much higher.", "HSE06": -0.59, "HISS": -0.56, "r²SCAN": -0.59}, {"member": "at a depth of 1.9 Å (O229, which was bonded to two Al and one Ga)", "note": "In HSE06 and r²SCAN an atom over 5 Å away moves by over 0.4 Å between the ends, so the energies may include a change in the stack itself. The two paths differ in whether Al150–O236 changes, so some of the functionals' spread may come from that.", "HSE06": 0.37, "HISS": 0.41, "r²SCAN": 0.3}, {"member": "at a depth of 3.0 Å (O205, which was bonded to three Al)", "note": "The two paths differ in whether Al150–O236 and Al176–O228 change, so some of the functionals' spread may come from that.", "HSE06": 0.33, "HISS": 0.33, "r²SCAN": 0.29}, {"member": "at a depth of 5.2 Å (O79, which was bonded to four Al)", "note": "In r²SCAN another route's start, with the reactants placed otherwise, lies 0.41 eV under this one's, so the barrier from there is that much higher.", "HSE06": -0.55, "HISS": -0.51, "r²SCAN": -0.61}], "agreement": {"margin": 0.05, "all methods": {"on_each_member's_sign": {"agree": 5, "disagree": 0}, "on_each_pair's_order": {"agree": 8, "disagree": 0, "too_close_to_tell": 2}}, "HISS against HSE06": {"on_each_member's_sign": {"agree": 5, "disagree": 0}, "on_each_pair's_order": {"agree": 8, "disagree": 0, "too_close_to_tell": 2}, "mean_difference": 0.02, "mean_absolute_difference_as_percent_of_the_mean_size": 3.9, "mean_absolute_difference_in_changes_between_members_as_percent_of_their_mean_size": 3.4}, "r²SCAN against HSE06": {"on_each_member's_sign": {"agree": 5, "disagree": 0}, "on_each_pair's_order": {"agree": 8, "disagree": 0, "too_close_to_tell": 2}, "mean_difference": -0.018, "mean_absolute_difference_as_percent_of_the_mean_size": 8.1, "mean_absolute_difference_in_changes_between_members_as_percent_of_their_mean_size": 8.7}}}]}